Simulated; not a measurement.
{"formula": "Y3Au3Bi4", "space_group": "I-43d", "property": "point defect", "of": {"defect": "Zr on Y's site"}, "method": {"name": "r²SCAN+rVV10 supercell at one k-point, searched from several starting structures in PBEsol, corrected for its size, and set against HSE06's band edges", "program": "VASP 6.6.1, with our DFT code for the band edges and the permittivity, and pydefect 0.10.1 for the correction"}, "notes": ["Charges from +1 to −1 were calculated, in a supercell of 60 atoms whose images lie 10.1 Å apart. There, at one mean-value k-point, away from Γ, VASP relaxed ten defect structures with PBEsol, and then, with r²SCAN+rVV10, the best at each charge that the defect held. A relaxation stops, often at its first step in the second functional, once it is predicted to gain under 4 meV more in the first or 8 meV in the second, and that gain is counted. One that runs out of steps may have up to 50 meV left. The size correction (after Kumagai and Oba) uses a static permittivity of 38.", "Only the nearest neighbours are listed, so longer bonds may be left out.", "The remaining notes are on the crystal's structure and ground state.", "Without spin–orbit coupling, the gap in r²SCAN+rVV10 of a compound of Pb, Bi or Po can be far wider than the real one, as it is in PbTe and Bi₂Te₃.", "With spin–orbit coupling a gap in r²SCAN+rVV10 is usually too narrow, so it needn't be nearer the real one than the gap without."], "caution": "Some of these results are doubtful; see the notes after them.", "structure": {"cell": {"a": 10.061}, "sites": [["Y", "12a", 0.375, 0, 0.25], ["Au", "12b", 0.875, 0, 0.25], ["Bi", "16c", 0.0904, 0.0904, 0.0904]], "relaxed_in": "r²SCAN+rVV10", "starting_structure": "a calculated one from the Alexandria database"}, "values": {"host_band_gap_eV": 0.74, "stable_charges": [1, 0], "transition_levels": [{"charges": "+1/0", "above_valence_band_eV": 0.74, "below_conduction_band_eV": 0.0, "kind": "shallow donor"}], "formation_energy_with_fermi_level_at_valence_band_top_eV": {"+1": 0.51, "0": 1.25}, "formation_energy_with_fermi_level_in_mid_gap_eV": 0.88, "growth_for_these_energies": {"favours_the_defect": "most", "chemical_potentials_from_elements_at_0_K_eV": {"Zr": -1.41, "Y": -2.28}, "in_equilibrium_with": ["elemental Bi", "solid YBi from the Materials Project", "solid ZrAu₃ from the Materials Project"]}}, "ground_state": {"method": "r²SCAN+rVV10", "program": "our DFT code", "energy_above_hull_meV_per_atom": 0, "magnetic_order": "none"}, "notes_on_the_results": {"notes": ["Aligned by the mean electrostatic potential, HSE06's valence-band top lies 0.11 eV below r²SCAN+rVV10's, and its conduction-band bottom 0.07 eV above r²SCAN+rVV10's, whose gap is 0.57 eV with the supercell's settings. These values leave out spin–orbit coupling, which narrows the ground state's gap by 0.18 eV. Unless it is said below, a deep level stays put while those edges move, so its depth changes by that edge's shift.", "The level (+1/0) is shallow: no deeper state of its electron was found by a search that began in PBEsol, and a hydrogen-like model with a calculated band mass of 0.19 free-electron masses binds it by under 0.01 eV.", "At a charge of +1, it has 4 Au at 2.96 to 3.01 Å and 8 Bi at 3.28 to 3.59 Å, where Y had 4 Au at 3.08 Å and 8 Bi at 3.41 to 3.56 Å.", "Where Zr has a partly filled d or f shell, its levels are less sure, since r²SCAN misplaces such a shell. At a charge of −1 the extra electrons spread widely from each of the search's usual starting structures that settled in PBEsol, whose conduction band lies too low. So four distorted starting structures were relaxed again at a k-point where that band lies 0.18 eV higher. None gave a settled structure with those electrons localised in the gap. A DX centre isn't ruled out.", "With the Fermi level at the valence-band top, the formation energy is 2.69 eV at a charge of −1. By these runs that charge is never stable, and in a larger cell the defect may not keep it.", "The remaining notes are on the crystal's structure and ground state.", "The ground state's band edges weren't searched for again with spin–orbit coupling, so its gap with that may be too wide."], "on_the_method": {"known_error": "Twenty donors' levels were 0.15 eV from measured ones on average, but the seven deeper than 0.1 eV were 0.4 off and the worst 1.4; formation energies were 0.5 eV off for Schottky and Frenkel pairs, nearly all in halides, and a like calculation of neutral oxygen vacancies was 0.8 eV off."}}, "run_times": {"this_property": ["Our DFT code, r²SCAN single point, 2 runs (20 atoms): 17 s (3×3×3 k-mesh) and 31 s (5×5×5 k-mesh) on 4 vCPUs (AMD EPYC).", "Our DFT code, r²SCAN single point with band energies, 3 runs (20 atoms, 4×4×4 k-mesh): from 13 s (bands at 20 k-points) to 18 s (bands at 19 k-points) on 16 vCPUs (AMD EPYC), summing to 47 s.", "Our DFT code, r²SCAN single point with band energies (20 atoms, 32 k-points, bands at 4 k-points): 23 s on 4 vCPUs (AMD EPYC).", "Our DFT code, HSE06 single point with band energies (20 atoms, 3×3×3 k-mesh, bands at 3 k-points): 2.8 min on 16 vCPUs (AMD EPYC).", "Our DFT code, r²SCAN DFPT Γ-point phonons, permittivity and Born charges with their ground state (20 atoms, 5×5×5 k-mesh, further k-points of its own for the field's response): 4.3 min on 16 vCPUs (AMD EPYC).", "pydefect, finite-size charge corrections, 10 runs: 2 to 3 s each on 4 vCPUs (AMD EPYC), summing to 22 s.", "Its runs, timed or not, include those on the perfect crystal, and any on an element, but not those behind its hull of competing phases."]}}